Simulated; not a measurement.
{"formula": "K4NaCe3S8", "space_group": "R-3m", "property": "magnetic ground state among collinear orders", "method": {"name": "r²SCAN+rVV10", "program": "dft", "known_error": "On compounds of Ce, Yb and the actinides in our tests, it told rightly whether a magnet has a net moment or is an antiferromagnet in 29 of 41, and gave moments to 30 of 43 that have no magnetic order. Its competing phases and elements may have used any of our builds. Put on one zero, their energies agreed within 0.13 meV per atom in nine of ten, but about one magnetic run in fifty ended in another state."}, "notes": ["The moments are spins alone, and a site's is that within a sphere whose radius is about 0.4 of its atom's shortest bond.", "r²SCAN leaves the 4f electron of trivalent Ce at the Fermi level, which can make an insulator a metal. A partly filled 4f shell has several states in r²SCAN, and a calculation can end in one that is up to 0.1 eV per atom above the lowest.", "r²SCAN+rVV10 can give a metal moments that are too large, or that the real one lacks, and can choose the wrong order.", "The moment on Ce is the spin alone, without the orbital moment, which opposes the spin and is usually larger."], "caution": "Some of these results are doubtful; see the notes after them.", "values": {"magnetic_order": "antiferromagnetic", "kind_of_order_is_decided_in_this_method": false, "net_moment_μB_per_formula_unit": 0.0, "site_moments_μB": {"Ce": [0.39, -0.39]}}, "structure": {"cell": {"a": 8.281, "c": 21.626}, "sites": [["K", "3a", 0, 0, 0], ["K", "9e", 0.5, 0, 0], ["Na", "3b", 0, 0, 0.5], ["Ce", "9d", 0.5, 0, 0.5], ["S", "6c", 0, 0, 0.2364], ["S", "18h", 0.1583, 0.8417, 0.0988]], "relaxed_in": "r²SCAN+rVV10", "starting_structure": "a calculated one from the Alexandria database"}, "ground_state": {"method": "r²SCAN+rVV10", "program": "dft", "energy_above_hull_meV_per_atom": 13}, "notes_on_the_results": {"notes": ["By their coarse meshes of k-points, the list's energies can be several meV off.", "The magnetic order is undecided, since the lowest states are too close to rank with confidence. One of them has a net moment of 0.3 μB per formula unit, and the values are for another. Spins are parallel out to 7.17 Å, and opposed in all of the Ce–Ce pairs at 7.59 Å and in none at 8.28 Å. The spins form alternating (001) layers, 7.2 Å apart.", "This is the lowest state found from six collinear starts. The list's distances and energies, per Ce, are from rougher runs with fewer k-points, on the structure relaxed from parallel spins. With the full k-points, and relaxed only where that promised a gain, this state lies 35 meV per Ce below parallel spins. Relaxing this order promised next to no gain, so its structure is the one to which the parallel start relaxed. The list leaves out the state without moments, which lies at +53.", "The ground state's Fermi level lies less than 0.1 eV above a gap of about 1.0 eV, with 2 electrons between them for every 32 atoms, and less than 0.1 eV below a gap of about 0.4 eV, with 4 holes between them for every 32 atoms."]}}